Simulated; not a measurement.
{"formula": "NaBeAs", "space_group": "P6_3/mmc", "property": "band gap under pressure", "method": {"name": "r²SCAN, from cells of slightly less and more volume with the shape and atoms relaxed, at 0 K", "program": "our DFT code", "known_error": "In our tests of r²SCAN on nine mostly stiff crystals without moments, the gap's dE/d ln V was on average 1.0 eV from the measured one and its dE/dP 7 meV per GPa, though a soft crystal's error per GPa can be many times that."}, "notes": ["The remaining notes are on the crystal's structure and ground state.", "The gap in r²SCAN is typically 20 to 30% too narrow, by our tests."], "caution": "Some of these results are doubtful; see the notes after them.", "structure": {"cell": {"a": 3.814, "c": 8.888}, "sites": [["Na", "2a", 0, 0, 0], ["Be", "2c", "1/3", "2/3", 0.25], ["As", "2d", "1/3", "2/3", 0.75]], "relaxed_in": "r²SCAN", "starting_structure": "a measured one from the Crystallography Open Database"}, "values": {"gap_slope_with_pressure_meV_per_GPa": 6.5, "gap_slope_with_log_volume_eV": -0.27, "least_direct_gap_slope_with_log_volume_eV": -5.5, "hydrostatic_bulk_modulus_GPa": 41.1}, "ground_state": {"method": "r²SCAN", "program": "our DFT code", "energy_above_hull_meV_per_atom": 0, "band_gap_eV": 1.66, "magnetic_order": "none"}, "notes_on_the_results": {"notes": ["With 2% less and more volume (steps of 0.02 in ln V), and the shape and atoms relaxed, the pressure changes by +0.85 and −0.79 GPa, which is a bulk modulus of 41.1 GPa. Each 1% of volume changes a by 0.18% and c by 0.64%.", "The r²SCAN gap changes by +5 meV when squeezed and by −5 meV when stretched, so dE/d ln V is −0.27 eV and dE/dP is 6.5 meV per GPa.", "The least direct gap changes by +111 meV when squeezed and by −109 meV when stretched, so its dE/d ln V is −5.50 eV and its dE/dP is 133.7 meV per GPa.", "A slope of under 1 eV in the volume is within the method's error, so even its sign is unsure.", "The remaining notes are on the crystal's structure and ground state.", "An estimate puts this formula's other structure higher. It rests on a stored DFT result in VASP's r²SCAN, shifted by a fit to the scale of our DFT code's r²SCAN. Only the shift depends on a structure that a learned potential relaxed."]}, "run_times": {"this_property": ["Our DFT code, r²SCAN relaxation in a fixed cell, 5 runs (6 atoms, 500 k-points, 1 step): 7 to 8 s each on 4 vCPUs (AMD EPYC), summing to 37 s.", "Our DFT code, r²SCAN single point with band energies, 3 runs (6 atoms, 108 k-points, bands at 38 k-points): 6 to 7 s each on 4 vCPUs (AMD EPYC), summing to 19 s.", "Together these used 3.7 vCPU-minutes."]}}